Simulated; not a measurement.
{"molecule": "Ru(acac)3", "what": "How tris(acetylacetonato)ruthenium ionises, takes up an electron and breaks into ions, in the gas", "formula": "C15H21O6Ru", "ligands": {"acac": "acetylacetonato"}, "about": "Each species is calculated as one molecule in vacuum, in its lowest form found. Molecules are chosen to fill series, and some have never been made.", "series": ["The ions of M(acac)3, in the gas", "The ions of RuX3, in the gas", "The ions of Ru(acac)ₙ, in the gas", "Ions by the loss of acac from M(acac)3, in the gas", "Ions by the loss of X from RuX3, in the gas", "Ions by the loss of acac from Ru(acac)ₙ, in the gas"], "method": {"program": "PySCF 2.15.1, with density fitting. Our own code converges most of its orbitals, by direct minimisation, moves the atoms, and does some of its sums in a faster order.", "structures": "Relaxed in ωB97X-D3(BJ) and def2-TZVP (def2-SVP on C and H past 12 atoms), with core potentials beyond Kr, and with diffuse s and p functions for an anion. Differences of its forces gave the harmonic vibrations. Hirshfeld's charges and spins rest on spherical, spin-restricted Hartree–Fock atoms in their ground configurations, with fractional fillings.", "search": "A neutral's shapes, conformers and spins were searched with the learned potential OrbMol-v2, and then with DFT. Each ion was relaxed in its likely spins, first in def2-SVP, from the neutral's structure, from forms that the potential proposed and, with up to 8 atoms, from stretched and bent ones. It's the lowest form that any start reached, even if its bonds changed. Other isomers weren't searched for, and may lie lower.", "energies": "Differences of single points on those structures, with all electrons and scalar relativity (X2C), in x2c-TZVPPall with diffuse s, p and d functions (on H, x2c-TZVPall with a diffuse s). Each electronic state is the lowest found in ωB97X-D3(BJ), and the other methods start from it. Open shells are unrestricted, and so is a singlet where that was found to lower it. The main method is ωB97M-V, whose VV10 term is added after convergence, and B2GP-PLYP is a double hybrid. Each species has the spin that is lowest in ωB97M-V, unless all three other functionals put another lower. PBE0, and r²SCAN more so, tend to spread a hole or an extra electron too widely, which makes such ions too stable. An anion counts only if it holds its electron, in ωB97M-V and at its own structure, since the energy of one that doesn't depends on the basis.", "shared_terms": "Every method's value includes the same spin–orbit shift, from two-component X2C with Boettger's screening, in a split-valence basis, with 30% exact and 70% non-collinear Slater exchange, whose spin part is scaled where a transition metal's spin would otherwise change. In tests that scaling itself lowered a state by up to 0.14 eV (2% of an ionisation energy), and which states had it isn't recorded. The shift can also miss much of a degenerate level's lowering, which matters most in small radicals of heavy metals. Adiabatic values and thresholds are for 0 K, with the same unscaled zero-point energies. Vertical ones have none. An affinity is positive where the anion lies below the neutral.", "neutrals_whose_search_was_refined_in_PBE0-D3(BJ)_in_dft": ["Ru(acac)3", "Ru(acac)2", "acac"]}, "checks_against_measurements": ["On 24 measured vertical ionisation energies of transition metals' compounds (d⁰ and d¹⁰ halides and oxides, metallocenes and two carbonyls), ωB97M-V is off by a mean of 0.22 eV (2.3%), which passes the limit of 5% that was set beforehand, as do its trends. It had no case like this one, so this counts as unchecked.", "On 23 measured adiabatic ionisation energies of transition metals' compounds (small oxides, carbonyls, Cp compounds and three monofluorides), ωB97M-V is off by a mean of 0.22 eV (2.9%), which passes the limit of 5% that was set beforehand, as do its trends. It had no case like this one, so this counts as unchecked.", "On 36 measured adiabatic electron affinities of transition metals' compounds (mostly oxides and carbonyls, with only two halides), ωB97M-V is off by a mean of 0.20 eV (9.8%), which passes the limit of 12% that was set beforehand, as do its trends. It had no case like this one, so this counts as unchecked.", "On 14 measured vertical detachment energies (two thirds of them of metal halides' closed-shell anions), ωB97M-V is off by a mean of 0.13 eV (2.7%), but that is too few to judge. It gave no value for 1 more. Its mean signed error is -2.0%, and its largest is 0.22 eV. Its differences between related molecules are 17% off, and 5 of the 5 that are clearly not zero have the right sign. The other methods' mean errors are PBE0-D3(BJ) 11.1% on 14, r²SCAN-D4 15.0% on 14, B2GP-PLYP-D3(BJ) 5.4% on 14, CCSD(T) 1.2% on 14.", "On 16 measured thresholds of dissociative ionisation (of halomethanes, three hydrides and three carbonyls), ωB97M-V is off by a mean of 0.25 eV (2.1%), which passes the limit of 3% that was set beforehand, as do its trends. It had no case like this one, so this counts as unchecked.", "Vertical affinities and the other thresholds have no check of their own."], "check_of_the_search": "120 of these molecules, of up to 25 atoms, were drawn at random and calculated again from other starts, with twice the search. Of 63 main-group ones, 59 kept their ionisation energies and adiabatic affinity within 0.05 eV (about 0.5% of an ionisation energy), and in 1 a value changed by over 0.2 eV or only one search found the ion. Of 57 with a transition metal, 54 kept their ionisation energies and adiabatic affinity within 0.05 eV (about 0.5% of an ionisation energy), and in none a value changed by over 0.2 eV or only one search found the ion.", "check_in_a_second_code": "Psi4 1.11 repeated ωB97M-V's single points for 56 small molecules drawn at random, from its own first guess and with no search for the electronic state. Of 99 adiabatic ionisation energies and affinities, 88 agree within 0.02 eV (about 0.2% of an ionisation energy, or 1% of an affinity), and 9 differ by over 0.1 eV. In 8 of those Psi4's total energies are the higher, as they would be if it stopped in a higher state. The median difference is 0.3 meV. ", "doubts": ["Some of these results are doubtful; see the notes after them."], "ionisation": {"vertical_ionisation_energy": {"eV": {"ωB97M-V": 6.92, "PBE0-D3(BJ)": 6.54, "r²SCAN-D4": 6.24, "B2GP-PLYP-D3(BJ)": 6.63}, "agreement": "They agree on its sign, and span 0.68 eV (10% of ωB97M-V's).", "of_which_eV": {"spin–orbit": -0.01}}, "adiabatic_ionisation_energy": {"eV": {"ωB97M-V": 6.69, "PBE0-D3(BJ)": 6.34, "r²SCAN-D4": 6.09, "B2GP-PLYP-D3(BJ)": 6.41}, "agreement": "They agree on its sign, and span 0.60 eV (9% of ωB97M-V's).", "of_which_eV": {"zero-point": 0.0, "spin–orbit": 0.01}}, "the_ion's_relaxation_from_the_neutral's_structure_in_ωB97M-V_eV": -0.25, "the_orbital_that_is_emptied_in_ωB97M-V": {"percent_on": {"Ru 4d": 77, "O 2p": 15, "C 2p": 6}, "rms_radius_Å": 1.5, "without_that_electron_it_is_a": "triplet"}}, "attachment": {"vertical_electron_affinity": {"eV": {"ωB97M-V": 1.33, "PBE0-D3(BJ)": 1.33, "r²SCAN-D4": 1.42, "B2GP-PLYP-D3(BJ)": 1.46}, "agreement": "They agree on its sign, and span 0.13 eV (10% of ωB97M-V's).", "of_which_eV": {"spin–orbit": -0.02}}, "adiabatic_electron_affinity": {"eV": {"ωB97M-V": 1.68, "PBE0-D3(BJ)": 1.55, "r²SCAN-D4": 1.57, "B2GP-PLYP-D3(BJ)": 1.64}, "agreement": "They agree on its sign, and span 0.13 eV (8% of ωB97M-V's).", "of_which_eV": {"zero-point": 0.07, "spin–orbit": -0.02}}, "anion's_vertical_detachment_energy": {"eV": {"ωB97M-V": 1.76, "PBE0-D3(BJ)": 1.67, "r²SCAN-D4": 1.7, "B2GP-PLYP-D3(BJ)": 1.8}, "agreement": "They agree on its sign, and span 0.13 eV (7% of ωB97M-V's).", "of_which_eV": {"spin–orbit": -0.09}}, "the_ion's_relaxation_from_the_neutral's_structure_in_ωB97M-V_eV": -0.27, "the_extra_electron's_orbital_in_the_relaxed_anion_in_ωB97M-V": {"percent_on": {"Ru 4d": 85, "O 2p": 8, "C 2p": 5}, "rms_radius_Å": 1.4, "without_that_electron_it_is_a": "doublet"}}, "breaking": {"a_threshold_is": "The least energy that an electron has to bring, for two parts at rest in their lowest forms. An ion can appear later than that, since no barrier or rate of breaking is calculated, and attachment happens only at the molecule's resonances, which aren't calculated either. A negative threshold means that the step gives out energy. To break a bond into neutrals or an ion pair, an electron usually has to excite the molecule first, which can take several eV more than the energy given. Only the breaks that are listed were calculated, and another, such as one within a ligand or the loss of H2 or HX, may need less.", "breaks": [{"parts": [{"species": "Ru(acac)2", "name": "bis(acetylacetonato)ruthenium", "spins": {"Ru(acac)2": "triplet", "Ru(acac)2⁺": "quartet", "Ru(acac)2⁻": "doublet"}, "in_ωB97M-V_eV": {"adiabatic ionisation energy": 6.55, "adiabatic electron affinity": 0.97}}, {"species": "acac", "name": "the neutral radical of the acetylacetonato ligand", "spins": {"acac": "doublet", "acac⁺": "singlet", "acac⁻": "singlet"}, "in_ωB97M-V_eV": {"adiabatic ionisation energy, to acac⁺ (rearranged)": 8.28, "adiabatic electron affinity": 2.71}, "notes": ["acac⁺ has 1 new O–C contact at a bonding distance (1.54 Å).", "In the search's def2-SVP, the lowest form with the neutral's bonds is a triplet 1.3 eV higher, which may not be a minimum."]}], "thresholds": [{"bond dissociation energy at 0 K": "Ru(acac)3 → Ru(acac)2 + acac", "eV": {"ωB97M-V": 3.19, "PBE0-D3(BJ)": 3.12, "r²SCAN-D4": 3.38, "B2GP-PLYP-D3(BJ)": 3.33}, "agreement": "They agree on its sign, and span 0.26 eV (8% of ωB97M-V's).", "of_which_eV": {"zero-point": -0.15, "spin–orbit": -0.02}}, {"dissociative ionisation": "e⁻ + Ru(acac)3 → Ru(acac)2⁺ + acac + 2 e⁻", "eV": {"ωB97M-V": 9.74, "PBE0-D3(BJ)": 9.39, "r²SCAN-D4": 9.52, "B2GP-PLYP-D3(BJ)": 9.75}, "agreement": "They agree on its sign, and span 0.36 eV (4% of ωB97M-V's).", "of_which_eV": {"zero-point": -0.15, "spin–orbit": -0.01}, "dissociation_energy_of_Ru(acac)3⁺_into_these_in_ωB97M-V_eV": 3.05}, {"dissociative ionisation": "e⁻ + Ru(acac)3 → Ru(acac)2 + acac⁺ (rearranged) + 2 e⁻", "eV": {"ωB97M-V": 11.47, "PBE0-D3(BJ)": 11.49, "r²SCAN-D4": 11.8, "B2GP-PLYP-D3(BJ)": 11.64}, "agreement": "They agree on its sign, and span 0.33 eV (3% of ωB97M-V's).", "of_which_eV": {"zero-point": -0.13, "spin–orbit": -0.02}, "dissociation_energy_of_Ru(acac)3⁺_into_these_in_ωB97M-V_eV": 4.78}, {"dissociative attachment": "e⁻ + Ru(acac)3 → Ru(acac)2⁻ + acac", "eV": {"ωB97M-V": 2.22, "PBE0-D3(BJ)": 2.09, "r²SCAN-D4": 2.25, "B2GP-PLYP-D3(BJ)": 2.01}, "agreement": "They agree on its sign, and span 0.24 eV (11% of ωB97M-V's).", "of_which_eV": {"zero-point": -0.2, "spin–orbit": 0.0}, "dissociation_energy_of_Ru(acac)3⁻_into_these_in_ωB97M-V_eV": 3.9}, {"dissociative attachment": "e⁻ + Ru(acac)3 → Ru(acac)2 + acac⁻", "eV": {"ωB97M-V": 0.48, "PBE0-D3(BJ)": 0.43, "r²SCAN-D4": 0.67, "B2GP-PLYP-D3(BJ)": 0.52}, "agreement": "They agree on its sign, and span 0.24 eV (50% of ωB97M-V's).", "of_which_eV": {"zero-point": -0.14, "spin–orbit": -0.02}, "dissociation_energy_of_Ru(acac)3⁻_into_these_in_ωB97M-V_eV": 2.16}, {"ion pair": "e⁻ + Ru(acac)3 → Ru(acac)2⁺ + acac⁻ + e⁻", "eV": {"ωB97M-V": 7.03, "PBE0-D3(BJ)": 6.7, "r²SCAN-D4": 6.81, "B2GP-PLYP-D3(BJ)": 6.94}, "agreement": "They agree on its sign, and span 0.33 eV (5% of ωB97M-V's).", "of_which_eV": {"zero-point": -0.15, "spin–orbit": -0.01}}]}], "notes": ["In ωB97M-V the lowest dissociative ionisation here is e⁻ + Ru(acac)3 → Ru(acac)2⁺ + acac + 2 e⁻, at 9.74 eV. It's the lowest in the other methods too.", "In ωB97M-V the lowest dissociative attachment here is e⁻ + Ru(acac)3 → Ru(acac)2 + acac⁻, at 0.48 eV. It's the lowest in the other methods too."]}, "structures": [{"species": "Ru(acac)3", "spin": "doublet", "⟨S²⟩_in_ωB97M-V": 0.75, "in_ωB97X-D3(BJ)": {"parts": [{"part": "Ru", "count": 1, "Hirshfeld_charge_e": 0.57, "Hirshfeld_spin": 0.82}, {"part": "acac", "count": 2, "distances_Å": {"Ru–O": [1.995, 2.023]}, "Hirshfeld_charge_e": -0.18, "Hirshfeld_spin": 0.07}, {"part": "acac", "count": 1, "distances_Å": {"Ru–O": [2.005, 2.006]}, "Hirshfeld_charge_e": -0.2, "Hirshfeld_spin": 0.04}], "angles_degrees": {"O–Ru–O": [87, 89, 90, 91, 92, 95, 177, 178]}, "zero_point_energy_eV": 9.335, "atoms_Å": "Ru 0.000 0.000 0.000; C 0.204 -4.222 -0.538; C 0.535 -2.854 0.006; O -0.306 -1.945 -0.318; C 1.664 -2.681 0.813; C 2.015 -1.491 1.490; C 3.186 -1.499 2.444; O 1.412 -0.384 1.396; H 0.123 -4.161 -1.634; H -0.781 -4.530 -0.155; H 0.954 -4.976 -0.264; H 2.279 -3.561 1.004; H 3.938 -0.778 2.087; H 2.846 -1.156 3.433; H 3.647 -2.491 2.537; C -3.270 0.828 2.643; C -2.068 1.063 1.760; O -1.455 0.016 1.405; C -1.704 2.387 1.422; C -0.550 2.758 0.724; C -0.210 4.219 0.559; O 0.307 1.961 0.206; H -3.730 1.764 2.987; H -4.012 0.241 2.080; H -2.966 0.225 3.512; H -2.330 3.189 1.812; H -0.094 4.440 -0.513; H -0.973 4.879 0.992; H 0.760 4.416 1.041; C -2.433 0.789 -3.424; C -1.205 0.513 -2.587; O -1.436 0.400 -1.341; C 0.048 0.406 -3.217; C 1.284 0.146 -2.596; C 2.536 0.080 -3.438; O 1.478 -0.048 -1.354; H -2.197 0.918 -4.488; H -2.930 1.694 -3.044; H -3.139 -0.047 -3.304; H 0.064 0.539 -4.299; H 2.332 0.214 -4.509; H 3.234 0.861 -3.099; H 3.027 -0.891 -3.275"}}, {"species": "Ru(acac)3⁺", "spin": "triplet", "⟨S²⟩_in_ωB97M-V": 2.01, "spins_relaxed": ["singlet", "triplet", "quintet"], "electronic_energies_of_other_low_spins_over_this_one_eV": {"singlet": {"ωB97M-V": 0.28, "PBE0-D3(BJ)": 0.26, "r²SCAN-D4": 0.27, "B2GP-PLYP-D3(BJ)": 0.29, "note": "This is a mixture of spins (⟨S²⟩ is 0.93 in ωB97M-V), so the pure singlet's gap may differ much. It's probably about twice as large."}}, "starts_relaxed": {"by the learned potential": 60, "by DFT": 5}, "in_ωB97X-D3(BJ)": {"parts": [{"part": "Ru", "count": 1, "Hirshfeld_charge_e": 0.76, "Hirshfeld_spin": 1.44}, {"part": "acac", "count": 2, "distances_Å": {"Ru–O": [1.954, 1.975]}, "Hirshfeld_charge_e": 0.07, "Hirshfeld_spin": 0.17}, {"part": "acac", "count": 1, "distances_Å": {"Ru–O": [1.952, 1.953]}, "Hirshfeld_charge_e": 0.08, "Hirshfeld_spin": 0.21}], "angles_degrees": {"O–Ru–O": [89, 90, 91, 92, 178, 180]}, "zero_point_energy_eV": 9.335, "atoms_Å": "Ru 0.000 0.000 0.000; C 2.267 2.535 2.507; C 1.522 1.309 2.074; O 0.835 1.461 0.994; C 1.575 0.131 2.829; C 0.787 -1.008 2.600; C 0.775 -2.141 3.584; O 0.005 -1.167 1.594; H 1.552 3.363 2.629; H 2.815 2.381 3.444; H 2.968 2.825 1.709; H 2.191 0.141 3.728; H -0.228 -2.201 4.038; H 0.949 -3.087 3.052; H 1.522 -2.012 4.377; C 3.564 -2.104 -0.975; C 2.090 -1.840 -0.896; O 1.776 -0.674 -0.454; C 1.154 -2.798 -1.305; C -0.225 -2.563 -1.386; C -1.160 -3.593 -1.945; O -0.788 -1.466 -1.021; H 4.014 -1.391 -1.684; H 3.783 -3.128 -1.301; H 4.019 -1.919 0.009; H 1.529 -3.757 -1.661; H -1.728 -3.151 -2.778; H -0.630 -4.487 -2.293; H -1.885 -3.875 -1.166; C -4.023 1.260 0.245; C -2.644 1.123 -0.326; O -1.782 0.610 0.491; C -2.351 1.555 -1.621; C -1.058 1.610 -2.173; C -0.820 2.273 -3.498; O -0.004 1.160 -1.600; H -4.721 1.721 -0.464; H -4.390 0.263 0.533; H -3.972 1.867 1.162; H -3.165 1.982 -2.204; H -0.187 3.160 -3.338; H -0.260 1.587 -4.151; H -1.754 2.575 -3.985"}}, {"species": "Ru(acac)3⁻", "spin": "singlet", "spins_relaxed": ["singlet", "triplet"], "starts_relaxed": {"by the learned potential": 36, "by DFT": 3}, "in_ωB97X-D3(BJ)": {"parts": [{"part": "Ru", "count": 1, "Hirshfeld_charge_e": 0.43}, {"part": "acac", "count": 3, "distances_Å": {"Ru–O": [2.059, 2.059]}, "Hirshfeld_charge_e": -0.48}], "angles_degrees": {"O–Ru–O": [89, 93, 177]}, "zero_point_energy_eV": 9.264, "atoms_Å": "Ru 0.000 0.000 0.000; C 0.359 -4.314 -0.044; C 0.587 -2.858 0.335; O -0.107 -2.032 -0.312; C 1.530 -2.572 1.351; C 1.885 -1.294 1.844; C 2.929 -1.213 2.948; O 1.429 -0.182 1.471; H 0.572 -4.444 -1.117; H -0.702 -4.563 0.113; H 0.984 -5.008 0.536; H 2.037 -3.428 1.802; H 3.771 -0.594 2.601; H 2.488 -0.709 3.823; H 3.306 -2.201 3.251; C -3.014 0.441 3.077; C -1.939 0.793 2.059; O -1.465 -0.191 1.433; C -1.579 2.154 1.910; C -0.610 2.684 1.025; C -0.380 4.188 1.029; O 0.107 2.045 0.212; H -3.401 1.322 3.609; H -3.844 -0.066 2.560; H -2.598 -0.271 3.807; H -2.105 2.870 2.545; H -0.560 4.581 0.016; H -1.028 4.716 1.743; H 0.674 4.389 1.278; C -2.462 0.577 -3.514; C -1.231 0.404 -2.636; O -1.478 0.249 -1.412; C 0.041 0.430 -3.255; C 1.297 0.287 -2.619; C 2.550 0.345 -3.482; O 1.513 0.113 -1.392; H -2.211 0.714 -4.576; H -3.035 1.449 -3.161; H -3.108 -0.308 -3.405; H 0.055 0.574 -4.337; H 2.326 0.494 -4.548; H 3.191 1.168 -3.127; H 3.116 -0.591 -3.356"}}], "notes_on_the_results": {"doubts": ["In PBE0-D3(BJ) and r²SCAN-D4, Ru(acac)2⁺ slid away from the electronic state that it started in."]}, "run_times": ["ωB97X-D3(BJ) relaxations of a neutral species, with its vibrations, and its single points in four functionals and with spin–orbit coupling, and its ions at that structure, its Hartree–Fock orbitals and its dipole in small fields, in PySCF (43 atoms): 13,221 s on 32 vCPUs (AMD EPYC).", "search over the ions' shapes, conformers and spins, with the learned potential OrbMol-v2, 3 runs (14 to 43 atoms): 122 to 1,319 s each on 4 vCPUs (AMD EPYC, Intel Xeon).", "ωB97X-D3(BJ) relaxations of a cation, with its vibrations, and its single points in four functionals and with spin–orbit coupling, in PySCF (43 atoms): 17,237 s on 32 vCPUs (AMD EPYC).", "ωB97X-D3(BJ) relaxations of an anion, with its vibrations, and its single points in four functionals and with spin–orbit coupling, in PySCF (43 atoms): 10,473 s on 32 vCPUs (Intel Xeon).", "ωB97X-D3(BJ) relaxations of a neutral species, with its vibrations, and its single points in four functionals and with spin–orbit coupling, and its ions at that structure, its Hartree–Fock orbitals and its dipole in small fields, in PySCF (29 atoms): 6,361 s on 16 vCPUs (AMD EPYC).", "ωB97X-D3(BJ) relaxations of a cation, with its vibrations, and its single points in four functionals and with spin–orbit coupling, in PySCF (29 atoms): 6,257 s on 16 vCPUs (AMD EPYC).", "ωB97X-D3(BJ) relaxations of an anion, with its vibrations, and its single points in four functionals and with spin–orbit coupling, in PySCF (29 atoms): 9,239 s on 16 vCPUs (AMD EPYC).", "ωB97X-D3(BJ) relaxations of a neutral species, with its vibrations, and its single points in four functionals and with spin–orbit coupling, and its ions at that structure, its Hartree–Fock orbitals and its dipole in small fields, in PySCF (14 atoms): 653 s on 8 vCPUs (AMD EPYC).", "ωB97X-D3(BJ) relaxations of a cation, with its vibrations, and its single points in four functionals and with spin–orbit coupling, in PySCF (14 atoms): 431 s on 8 vCPUs (AMD EPYC).", "ωB97X-D3(BJ) relaxations of an anion, with its vibrations, and its single points in four functionals and with spin–orbit coupling, in PySCF (14 atoms): 517 s on 8 vCPUs (Intel Xeon)."]}